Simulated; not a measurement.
{"material": "Pt(111) on W₂C(111) (ζ-Fe₂N structure)", "family": "metal films on ceramics with which they would react", "design": {"metal": "Pt(111)", "substrate": "W2C(111)"}, "interface": "Pt(111) on W₂C(111) (ζ-Fe₂N structure)", "metal_structure": "fcc", "model": "A clean film on a clean face, at 0 K. It is strained to a common cell with at least six of its atoms to a layer, and never to a smaller one or a multiple of that, even where the two lattices match, so it usually meets the face at many different sites. The work of adhesion is the work to part them, or twice the metal's surface energy if that is less. The contact angle follows from it by the Young–Dupré equation.", "method": "r²SCAN+rVV10 with PAW at 450 eV, in the DFT code. The learned potential PET-MAD searched for the face's reconstruction and the film's placing, and DFT relaxed the lowest that it found, with the ceramic's lower half held and the film's outer layers rigid. There is no dipole correction. Each material's crystal and surface energy, and an insulator's band edges, were calculated once beforehand, and aren't among this design's timed runs.", "check_against_measurements": {"summary": "This method failed its check. On 45 pairs that would react, changes in the work of adhesion were 1.3 J/m² from those of liquid drops, mostly read at second hand, where 0.45 was allowed and predicting none gives 0.94. Under half of the large changes had the right sign. The drops' works were divided by 0.78, for temperature. A real drop lies on the products of its reaction, while this film lies on the unreacted crystal. The angle was not scored, and the height and any barrier are unchecked.", "properties": {}}, "work_of_adhesion_J_per_m2": 4.09, "work_to_part_J_per_m2": 4.09, "work_to_part_before_sides_relax_J_per_m2": 5.27, "work_to_part_by_PET_MAD_J_per_m2": 3.45, "given_back_as_sides_relax_J_per_m2": {"film": 0.47, "ceramic": 0.7}, "contact_angle_degrees": 18, "metal_surface_energy_J_per_m2": 2.1, "ceramic_surface_energy_mean_of_both_faces_J_per_m2": 3.06, "first_layer_above_highest_ceramic_atom_angstrom": 1.75, "first_layer_to_nearest_ceramic_atom": {"Pt–W": {"least_angstrom": 2.5, "mean_angstrom": 2.62, "film_atoms": 15, "film_atoms_near_the_least": 15, "near_means_within_angstrom": 0.35}, "Pt–C": {"least_angstrom": 2.2, "mean_angstrom": 3.14, "film_atoms": 15, "film_atoms_near_the_least": 1, "near_means_within_angstrom": 0.35}}, "in_the_top_angstrom_of_a_cell_of_the_bare_face": "3 W and 3 C", "area_angstrom2": 98.1, "film_principal_strains": [0.0227, -0.0414], "angle_as_laid_between_film_shortest_in_plane_bond_and_face_shortest_repeat_degrees": 0.0, "k_mesh": [3, 2, 1], "crystals": ["W₂C is indexed in Pbcn, with a = 4.710 Å, b = 6.064 Å, c = 5.195 Å, as DFT relaxed it. It started from the Materials Project's entry mp-2034, which PET-MAD relaxed first."], "structure_relaxed_by_PET_MAD": {"cell_angstrom": [[3.849, 6.997, 0.0], [-10.176, 6.997, 0.0], [0.0, 0.0, 27.966]], "elements": ["W", "W", "W", "W", "C", "C", "C", "C", "W", "W", "W", "W", "C", "C", "C", "C", "W", "W", "W", "W", "W", "W", "W", "W", "W", "W", "W", "W", "C", "C", "C", "C", "W", "W", "W", "W", "C", "C", "C", "C", "W", "W", "W", "W", "W", "W", "W", "W", "W", "W", "W", "W", "C", "C", "C", "C", "W", "W", "W", "W", "C", "C", "C", "C", "W", "W", "W", "W", "W", "W", "W", "W", "Pt", "Pt", "Pt", "Pt", "Pt", "Pt", "Pt", "Pt", "Pt", "Pt", "Pt", "Pt", "Pt", "Pt", "Pt", "Pt", "Pt", "Pt", "Pt", "Pt", "Pt", "Pt", "Pt", "Pt", "Pt", "Pt", "Pt", "Pt", "Pt", "Pt", "Pt", "Pt", "Pt", "Pt", "Pt", "Pt", "Pt", "Pt", "Pt", "Pt", "Pt", "Pt", "Pt", "Pt", "Pt", "Pt", "Pt", "Pt", "Pt", "Pt", "Pt", "Pt", "Pt", "Pt", "Pt", "Pt", "Pt", "Pt", "Pt", "Pt"], "positions_angstrom": [[0.336, 6.706, 5.623], [-6.677, 6.706, 5.623], [-7.534, 11.707, 5.773], [-4.371, 4.711, 5.773], [-7.973, 8.263, 5.622], [-0.96, 8.263, 5.622], [0.563, 4.571, 5.5], [-6.449, 4.571, 5.5], [-1.43, 4.457, 6.158], [-4.593, 11.454, 6.158], [0.819, 2.601, 6.373], [-2.344, 9.598, 6.373], [-6.062, 12.998, 6.308], [-2.898, 6.001, 6.308], [-4.443, 9.376, 6.342], [-1.279, 2.38, 6.342], [-6.515, 9.366, 6.717], [-3.351, 2.369, 6.717], [-4.382, 7.369, 6.924], [2.631, 7.369, 6.924], [-8.5, 7.06, 7.44], [-1.487, 7.06, 7.44], [0.806, 5.139, 7.73], [-6.206, 5.139, 7.73], [-6.546, 11.927, 8.267], [-3.382, 4.931, 8.267], [-1.152, 3.022, 8.517], [-4.316, 10.019, 8.517], [-6.398, 9.852, 8.732], [-3.234, 2.855, 8.732], [2.195, 6.405, 8.719], [-4.818, 6.405, 8.719], [-8.479, 9.723, 8.983], [-1.467, 9.723, 8.983], [-6.231, 7.821, 9.302], [0.782, 7.821, 9.302], [0.277, 4.201, 9.532], [-2.887, 11.198, 9.532], [-8.317, 7.7, 9.532], [-1.305, 7.7, 9.532], [-0.229, 0.556, 9.763], [-3.388, 7.545, 9.739], [-1.215, 5.642, 10.067], [-8.236, 5.638, 10.033], [1.766, 5.302, 10.517], [-5.247, 5.31, 10.511], [-6.225, 10.519, 10.748], [-3.073, 3.553, 10.731], [-0.199, 3.156, 11.228], [-3.403, 10.115, 11.196], [-8.123, 8.246, 11.592], [-1.103, 8.3, 11.556], [-0.054, 1.042, 11.766], [-3.222, 8.053, 11.736], [-0.018, 3.881, 13.369], [-3.185, 10.799, 13.178], [-5.34, 7.909, 12.002], [1.666, 7.908, 12.025], [-6.168, 12.934, 12.269], [-3.024, 6.008, 12.274], [-6.693, 9.396, 12.553], [0.311, 9.42, 12.53], [1.883, 5.895, 12.549], [-5.17, 5.926, 12.54], [-0.187, 5.895, 12.939], [-7.231, 5.849, 13.031], [2.037, 3.845, 12.994], [-4.952, 3.903, 13.048], [-5.228, 10.557, 13.416], [-2.077, 3.607, 13.341], [-0.008, 1.826, 13.634], [-2.995, 8.78, 13.635], [-6.645, 14.31, 15.614], [-8.265, 16.447, 15.647], [-0.942, 9.451, 15.399], [-2.14, 12.107, 15.426], [-3.441, 14.401, 15.124], [-4.991, 16.491, 15.671], [-6.706, 18.667, 15.405], [0.488, 11.805, 15.273], [-0.692, 14.426, 15.334], [-2.357, 16.742, 15.679], [-7.761, 11.926, 15.442], [-9.375, 14.119, 15.155], [2.025, 13.923, 14.882], [-3.58, 9.925, 15.832], [-4.998, 12.307, 15.319], [-6.457, 12.688, 17.874], [-8.022, 14.978, 17.936], [-0.614, 7.977, 17.754], [-2.077, 10.362, 17.949], [-3.619, 12.686, 17.796], [-5.118, 14.978, 17.912], [-6.713, 17.315, 17.868], [0.649, 10.348, 17.88], [-0.792, 12.695, 17.799], [-2.307, 14.974, 17.824], [-3.902, 17.375, 17.983], [-9.316, 12.679, 17.781], [1.963, 12.664, 17.67], [0.498, 14.994, 17.828], [-4.969, 10.385, 18.034], [-6.38, 11.116, 20.2], [-7.902, 13.448, 20.2], [-0.53, 6.451, 20.2], [-2.052, 8.783, 20.2], [-3.575, 11.116, 20.2], [-5.097, 13.448, 20.2], [-6.619, 15.78, 20.2], [0.753, 8.783, 20.2], [-0.77, 11.116, 20.2], [-2.292, 13.448, 20.2], [-3.814, 15.78, 20.2], [-5.336, 18.112, 20.2], [2.035, 11.116, 20.2], [0.513, 13.448, 20.2], [-1.009, 15.78, 20.2], [-6.539, 14.225, 22.466], [-8.061, 16.558, 22.466], [-0.69, 9.561, 22.466], [-2.212, 11.893, 22.466], [-3.734, 14.225, 22.466], [-5.256, 16.558, 22.466], [-6.778, 18.89, 22.466], [0.593, 11.893, 22.466], [-0.929, 14.225, 22.466], [-2.451, 16.558, 22.466], [-7.822, 11.893, 22.466], [-9.344, 14.225, 22.466], [1.876, 14.225, 22.466], [-3.495, 9.561, 22.466], [-5.017, 11.893, 22.466]]}, "structure_relaxed_by_DFT": {"cell_angstrom": [[3.849, 6.997, 0.0], [-10.176, 6.997, 0.0], [0.0, 0.0, 27.966]], "elements": ["W", "W", "W", "W", "C", "C", "C", "C", "W", "W", "W", "W", "C", "C", "C", "C", "W", "W", "W", "W", "W", "W", "W", "W", "W", "W", "W", "W", "C", "C", "C", "C", "W", "W", "W", "W", "C", "C", "C", "C", "W", "W", "W", "W", "W", "W", "W", "W", "W", "W", "W", "W", "C", "C", "C", "C", "W", "W", "W", "W", "C", "C", "C", "C", "W", "W", "W", "W", "W", "W", "W", "W", "Pt", "Pt", "Pt", "Pt", "Pt", "Pt", "Pt", "Pt", "Pt", "Pt", "Pt", "Pt", "Pt", "Pt", "Pt", "Pt", "Pt", "Pt", "Pt", "Pt", "Pt", "Pt", "Pt", "Pt", "Pt", "Pt", "Pt", "Pt", "Pt", "Pt", "Pt", "Pt", "Pt", "Pt", "Pt", "Pt", "Pt", "Pt", "Pt", "Pt", "Pt", "Pt", "Pt", "Pt", "Pt", "Pt", "Pt", "Pt", "Pt", "Pt", "Pt", "Pt", "Pt", "Pt", "Pt", "Pt", "Pt", "Pt", "Pt", "Pt"], "positions_angstrom": [[0.336, 6.706, 5.623], [-6.677, 6.706, 5.623], [-7.534, 11.707, 5.773], [-4.371, 4.711, 5.773], [-7.973, 8.263, 5.622], [-0.96, 8.263, 5.622], [0.563, 4.571, 5.5], [-6.449, 4.571, 5.5], [-1.43, 4.457, 6.158], [-4.593, 11.454, 6.158], [0.819, 2.601, 6.373], [-2.344, 9.598, 6.373], [-6.062, 12.998, 6.308], [-2.898, 6.001, 6.308], [-4.443, 9.376, 6.342], [-1.279, 2.38, 6.342], [-6.515, 9.366, 6.717], [-3.351, 2.369, 6.717], [-4.382, 7.369, 6.924], [2.631, 7.369, 6.924], [-8.5, 7.06, 7.44], [-1.487, 7.06, 7.44], [0.806, 5.139, 7.73], [-6.206, 5.139, 7.73], [-6.546, 11.927, 8.267], [-3.382, 4.931, 8.267], [-1.152, 3.022, 8.517], [-4.316, 10.019, 8.517], [-6.398, 9.852, 8.732], [-3.234, 2.855, 8.732], [2.195, 6.405, 8.719], [-4.818, 6.405, 8.719], [-8.479, 9.723, 8.983], [-1.467, 9.723, 8.983], [-6.231, 7.821, 9.302], [0.782, 7.821, 9.302], [0.277, 4.201, 9.532], [-2.887, 11.198, 9.532], [-8.317, 7.7, 9.532], [-1.305, 7.7, 9.532], [-0.236, 0.588, 9.756], [-3.39, 7.552, 9.734], [-1.181, 5.649, 10.084], [-8.224, 5.644, 10.052], [1.767, 5.309, 10.495], [-5.254, 5.313, 10.495], [-6.226, 10.534, 10.739], [-3.054, 3.592, 10.724], [-0.213, 3.164, 11.211], [-3.442, 10.107, 11.175], [-8.14, 8.265, 11.589], [-1.106, 8.304, 11.546], [-0.066, 1.06, 11.74], [-3.228, 8.065, 11.721], [-0.028, 3.88, 13.341], [-3.208, 10.779, 13.11], [-5.354, 7.937, 11.986], [1.654, 7.94, 12.033], [-6.178, 12.961, 12.262], [-3.073, 6.033, 12.305], [-6.712, 9.403, 12.571], [0.292, 9.456, 12.509], [1.871, 5.93, 12.53], [-5.187, 5.962, 12.535], [-0.218, 5.902, 12.874], [-7.255, 5.829, 12.98], [2.026, 3.868, 12.949], [-4.974, 3.917, 13.067], [-5.249, 10.548, 13.431], [-2.085, 3.604, 13.336], [0.024, 1.841, 13.62], [-2.987, 8.776, 13.624], [-6.678, 14.348, 15.596], [-8.296, 16.495, 15.632], [-0.966, 9.501, 15.398], [-2.16, 12.123, 15.395], [-3.414, 14.424, 15.04], [-4.981, 16.488, 15.649], [-6.687, 18.69, 15.362], [0.487, 11.855, 15.22], [-0.69, 14.428, 15.345], [-2.367, 16.762, 15.673], [-7.772, 11.95, 15.395], [-9.356, 14.161, 15.035], [2.05, 13.96, 14.908], [-3.617, 9.971, 15.752], [-5.028, 12.37, 15.269], [-6.453, 12.706, 17.806], [-8.034, 14.996, 17.875], [-0.615, 8.002, 17.69], [-2.091, 10.39, 17.87], [-3.631, 12.706, 17.731], [-5.113, 14.99, 17.858], [-6.708, 17.339, 17.815], [0.639, 10.371, 17.825], [-0.798, 12.718, 17.744], [-2.319, 14.992, 17.766], [-3.896, 17.395, 17.92], [-9.316, 12.696, 17.708], [1.956, 12.685, 17.608], [0.504, 15.016, 17.783], [-4.954, 10.402, 17.968], [-6.347, 11.109, 20.118], [-7.869, 13.441, 20.118], [-0.498, 6.445, 20.118], [-2.02, 8.777, 20.118], [-3.542, 11.109, 20.118], [-5.064, 13.441, 20.118], [-6.586, 15.774, 20.118], [0.785, 8.777, 20.118], [-0.737, 11.109, 20.118], [-2.259, 13.441, 20.118], [-3.781, 15.774, 20.118], [-5.304, 18.106, 20.118], [2.068, 11.109, 20.118], [0.546, 13.441, 20.118], [-0.976, 15.774, 20.118], [-6.507, 14.219, 22.384], [-8.029, 16.551, 22.384], [-0.657, 9.554, 22.384], [-2.18, 11.887, 22.384], [-3.702, 14.219, 22.384], [-5.224, 16.551, 22.384], [-6.746, 18.883, 22.384], [0.626, 11.887, 22.384], [-0.897, 14.219, 22.384], [-2.419, 16.551, 22.384], [-7.79, 11.887, 22.384], [-9.312, 14.219, 22.384], [1.908, 14.219, 22.384], [-3.462, 9.554, 22.384], [-4.985, 11.887, 22.384]]}, "notes_on_the_results": {"warnings": ["By PET-MAD's energies of known phases, these two would react, by 0.25 eV an atom. This is their contact before any new phase has grown."]}, "run_times": ["search of a film's placings with PET-MAD (132 atoms): 161 s on 16 vCPUs (AMD EPYC).", "r²SCAN+rVV10 relaxation of a slab, 5 runs (60 to 132 atoms): 96 to 622 s each on 16 vCPUs (AMD EPYC, Intel Xeon)."]}